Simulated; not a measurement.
{"property": "binding of a point defect to a dislocation", "host": "InP", "host_structure": "zinc-blende", "dislocation": "perfect 60° dislocation", "burgers_vector": "1/2⟨110⟩, 4.18 Å long", "line": "⟨110⟩", "glide_plane": "{111}", "core": "In core", "form": "glide set, with a 5/7 ring and a single period (rings as seen along the line)", "defect": "interstitial O", "series": ["Interstitials at the perfect 60° dislocation (In core) in InP, by defect", "Interstitial O at the dislocations of InP, by dislocation"], "definition": "The defect's energy in the perfect crystal less that at its best place found at the core, each over the same cell without it, so that a positive value means attraction. The defect is defined by the atoms added and removed, and may take any shape. The main value has the Fermi level at the middle of each method's own gap, and on each side the charge that HSE06 makes stable there, among those found. The cores' own bands keep their filling.", "cell": "A periodic cell of 576 atoms, 16.7 Å long along the line, has two straight dislocations of opposite sign. Each lies 20 Å from the nearest other, and the cell was strained to cancel its mean stress, except along the line. They were begun undissociated, and the cell is too small for widely split partials. The two cores are chemically unlike, and can carry opposite charges, which shifts each one's electrostatic potential. One dislocation takes the defect.", "method": "Plane-wave PAW DFT in our DFT code, at 0 K, with no vibrations or spin–orbit coupling. Every run has a cutoff of 330 eV (the middle of its fade, and below the program's default for many elements) and Gaussian smearing of 0.01 eV. r²SCAN relaxed the structures, at its own lattice. The values in HSE06 and a dielectric-dependent r²SCAN hybrid (10.3% exact exchange, which is 1/ε∞ in r²SCAN) are single points on those. Each supercell's energy follows our DFT code's search for lower electronic states, magnetic ones included. The reference is a perfect supercell of 576 atoms with the same length along the line. Forces are under 0.02 eV/Å, at the k-point (¼, ¼, ¼). Charged cells have Kumagai and Oba's correction, with r²SCAN's static permittivity (a mean of 12.7), and the two cells are aligned by the potential at the atoms farthest from the cores. A charge counts only where our own test finds its carriers bound to the defect, and not spread through the cell or along a core. A carrier that only a hybrid's own relaxation would trap is missed.", "search": "At the core the learned potential PET-MAD made 96 relaxations, from unlike hollows and other places and from random leaps. At each charge of the main search another learned potential relaxed 76 starts. In 216 more in all, the interstitial had changed places with a near atom. DFT relaxed 20 structures: the lowest of those, and at other charges its own lowest and some with a bond opened. The perfect crystal was searched likewise, with 5 in DFT.", "known_errors": "This kind of calculation missed its small check against measurements. In Si, r²SCAN binds neutral O 44% and neutral B 90% more strongly than measured, and neutral Au 53% more weakly, though measurements average over sites. A weaker check of sites, mostly against images of nitride alloys, passed with 9 of 10: in eight cases in GaN, AlN and diamond (four from one experiment) r²SCAN puts the solute on the observed side of the core, as its size alone would, and in GaN it picks the dislocation that gathers more Al, but not the one that gathers more Mg. Binding energies in other hosts, and the charge levels, are unchecked. In 15 repeats, a cell with 1.8 times the atoms changed r²SCAN's binding by 0.025 eV (3%) on average, and by up to 0.08 eV (20%) for a charged dopant in GaAs. In 5, a longer line changed it by 0.016 eV (1%) on average. In 29 random cases, two searches from different seeds, one twice as wide and neither with exchanges of atoms, gave main values within 0.05 eV in 25. For a vacancy and an interstitial in SiC they differed by 0.6 and 0.7 eV (19 and 66%). In 6 cases the energy at some charge differed by over 0.1 eV, so the other charges and the levels are less sure. On 67 bindings in 14 semiconductors, r²SCAN in VASP differed by 0.024 eV (2%) on average, and at most by 0.18 eV (43%), for Cu in InP. That leaves out five in which VASP ended in another spin state, and those in which it gave no value. In 58 tests of r²SCAN, PBEsol and RPBE on small cells, these settings gave forces within 0.5% of those at 600 eV with the default cores.", "charge": {"at_the_core": 0, "in_the_perfect_crystal": 0}, "binding_energy_eV": {"r²SCAN": 1.31, "HSE06": 1.16, "dielectric-dependent r²SCAN hybrid": 1.29}, "agreement": "All find attraction. They span 0.15 eV, or 12% of their mean size.", "by_charge": {"+2": {"r²SCAN at the core": "3 In at 2.07–2.12 Å, 0.0 μB, but not stable while the clean core is neutral, so the core itself may hold these carriers", "r²SCAN in the perfect crystal": "not calculated"}, "+1": {"r²SCAN at the core": "leaves holes in a band", "r²SCAN in the perfect crystal": "not calculated"}, "0": {"r²SCAN at the core": "3 In at 2.04–2.19 Å, 0.0 μB", "r²SCAN in the perfect crystal": "1 P + 1 In at 1.58–2.05 Å, 0.0 μB", "binding_eV": {"r²SCAN": 1.31, "HSE06": 1.16}}, "−1": {"r²SCAN at the core": "3 In at 2.10–2.16 Å, 1.0 μB, but not stable while the clean core is neutral, so the core itself may hold these carriers", "r²SCAN in the perfect crystal": "not calculated"}, "−2": {"r²SCAN at the core": "3 In at 2.09–2.18 Å, 0.0 μB, but not stable while the clean core is neutral, so the core itself may hold these carriers", "r²SCAN in the perfect crystal": "leaves electrons in a band"}}, "charge_levels": {"about": "Transitions between the charges that count, in eV above the perfect crystal's valence edge, so with no shallow, hydrogen-like ones. HSE06 has only the charges that r²SCAN makes stable, or nearly so, in or near its gap, at the core or in the crystal. The core's are given only within the window in which the clean core stays neutral, as judged by the clean array's bands and by opening or forming a bond to trap two carriers, with like trials of one.", "r²SCAN": {"crystal's_gap": 1.03, "in_the_perfect_crystal": "none found", "window": [0.22, 0.89], "at_the_core": "none found", "binding_eV_with_the_Fermi_level_at_the_window's_ends": [1.31, 1.31]}, "HSE06": {"crystal's_gap": 1.36, "in_the_perfect_crystal": "none found", "window": [0.24, 1.2], "at_the_core": "none found", "binding_eV_with_the_Fermi_level_at_the_window's_ends": [1.16, 1.16]}}, "by_place": {"about": "r²SCAN's binding at each unlike place that it relaxed, with the charge 0 there and in the perfect crystal.", "columns": ["x from the core's middle (Å)", "y", "the clean site's volume (% over the crystal's)", "nearest atoms", "binding (eV)"], "rows": [[0.7, 0.7, 7.4, "3 In at 2.04–2.19 Å", 1.31], [1.1, -2.5, 7.0, "1 P + 1 In at 1.58–2.11 Å", 1.06], [-0.1, -2.6, 9.1, "1 P + 1 In at 1.58–2.10 Å", 0.91], [5.0, -2.9, 3.7, "1 P + 1 In at 1.57–2.08 Å", 0.69], [0.8, 0.6, 7.4, "3 In at 2.04–2.22 Å", -0.07]]}, "structures_in_r²SCAN": {"about": "Of the main states. Atoms are given in Å from the guest, with z along the line, and at the core y normal to {111}. The crystal's nearest neighbours are 2.56 Å apart. An interstitial's clean site is the six nearest atoms of the clean cell. A Löwdin charge depends on its basis, and suits only a comparison of the two places.", "clean_core": {"period_ang": 4.18, "in_8.35_ang_of_line": {"rings_of_3_4_5_or_7_atoms": {"5": 2, "7": 6}, "atoms_without_their_four_usual_neighbours": {"In bonded to 1 In and 2 P": 2, "In bonded to 1 In and 3 P": 2}}, "shortest_and_longest_bonds_ang": {"In–P": [2.48, 2.73], "In–In": [2.75, 2.75]}, "least_and_greatest_bond_angle_deg": [92, 144]}, "at_the_core": {"ang_from_the_core's_middle": 1.0, "side": "the extra half-plane's (compressed)", "clean_site's_Voronoi_volume_percent_over_the_crystal's": 7.4, "electron's_potential_energy_at_the_clean_site_over_the_far_atoms'_eV": -0.12, "nearest_atoms": "3 In at 2.04–2.19 Å", "host_atoms_that_moved_over_0.3_bonds": 0, "Lowdin_charge_e": -0.77, "moment_added_to_the_cell_muB": 0.0, "atoms": ["O 0.00 0.00 0.00", "In -1.14 0.59 -1.58", "In 2.06 0.24 -0.44", "In -0.61 0.32 2.08", "P 3.00 -0.93 1.53", "P -1.11 2.81 1.85", "P -3.00 -0.95 -1.83", "P 2.36 2.75 -0.39", "P -2.83 -0.84 2.35", "P -1.06 2.92 -2.32", "P 2.68 -0.82 -2.70", "In 1.75 0.21 3.50", "In 2.05 -3.33 1.14", "P -0.59 -4.02 0.82", "In -2.04 -3.38 -1.33", "In -4.16 0.02 0.29", "In 1.24 3.67 1.73", "In -2.29 3.70 -0.17"]}, "in_the_perfect_crystal": {"nearest_atoms": "1 P + 1 In at 1.58–2.05 Å", "host_atoms_that_moved_over_0.3_bonds": 0, "Lowdin_charge_e": -0.77, "moment_added_to_the_cell_muB": 0.0, "relaxation_volume_from_the_cell's_pressure_ang3": 13.8, "atoms": ["O 0.00 0.00 0.00", "P 0.23 1.51 0.42", "In 0.28 -1.97 0.51", "In -0.98 2.24 -1.67", "P 1.54 -2.42 -1.63", "P -2.21 -2.42 0.53", "In 2.72 2.07 0.51", "In -0.94 2.06 2.62", "P 0.27 1.16 -3.64", "P -3.31 1.16 -1.57", "P 1.52 -2.33 2.67", "In 0.27 -1.40 -3.61", "In -3.29 -1.40 -1.56", "P 3.88 1.13 -1.57", "P -3.32 1.13 2.60", "In 3.90 -1.44 -1.56", "In -3.33 -1.44 2.61"]}}, "run_times": ["r²SCAN relaxation of the host alone in the dipole's cell, with a search for lower electronic states, in our DFT code (576 atoms): 53 s on one H200.", "a search of a defect's sites and shapes, with the learned potential PET-MAD, 2 runs (576 atoms): 260 to 333 s each on 16 vCPUs (AMD EPYC, Intel Xeon).", "r²SCAN relaxation of the defect in the dipole's cell, with a search for lower electronic states, in our DFT code, 20 runs (577 atoms): 55 to 226 s each on one H100.", "relaxations with a learned potential, and not DFT, 13 runs (577 atoms): 7 to 21 s each on one shared H100.", "r²SCAN relaxation of the host after the guest has left, in the dipole's cell, with a search for lower electronic states, in our DFT code, 5 runs (576 atoms): 57 to 129 s each on one H100.", "HSE06 single point of the defect in the dipole's cell, with a search for lower electronic states, in our DFT code, 4 runs (577 atoms): 125 to 133 s each on one H100.", "HSE06 single point of the host alone in the dipole's cell, with a search for lower electronic states, in our DFT code (576 atoms): 116 s on one H100.", "r²SCAN relaxation of carriers that the clean core traps, in the dipole's cell, with a search for lower electronic states, in our DFT code, 6 runs (576 atoms): 145 to 476 s each on one H100.", "HSE06 single point of carriers that the clean core traps, in the dipole's cell, with a search for lower electronic states, in our DFT code, 3 runs (576 atoms): 125 to 128 s each on one H100.", "dielectric-dependent r²SCAN hybrid single point of the defect in the dipole's cell, with a search for lower electronic states, in our DFT code (577 atoms): 166 s on one H100.", "dielectric-dependent r²SCAN hybrid single point of the host alone in the dipole's cell, with a search for lower electronic states, in our DFT code (576 atoms): 153 s on one H100.", "r²SCAN relaxation of the host alone in the perfect supercell, with a search for lower electronic states, in our DFT code (576 atoms): 46 s on one H100.", "r²SCAN relaxation of the defect in the perfect supercell, with a search for lower electronic states, in our DFT code, 5 runs (577 atoms): 53 to 61 s each on one H100.", "HSE06 single point of the defect in the perfect supercell, with a search for lower electronic states, in our DFT code (577 atoms): 139 s on one H100.", "HSE06 single point of the host alone in the perfect supercell, with a search for lower electronic states, in our DFT code (576 atoms): 111 s on one H200.", "dielectric-dependent r²SCAN hybrid single point of the defect in the perfect supercell, with a search for lower electronic states, in our DFT code (577 atoms): 171 s on one H100.", "dielectric-dependent r²SCAN hybrid single point of the host alone in the perfect supercell, with a search for lower electronic states, in our DFT code (576 atoms): 148 s on one H200."]}